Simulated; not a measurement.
{"formula": "Hf2Fe5AlB2", "space_group": "P4/mbm", "property": "a calculation that gave no result", "of": {"calculation": "magnetocrystalline anisotropy", "settings": {"functional": "r2SCAN", "self-consistent": false}}, "method": {"name": "magnetocrystalline anisotropy, for the crystal as relaxed in r²SCAN", "program": "dft"}, "notes": ["The remaining notes are on the crystal's structure and ground state.", "r²SCAN puts the magnetic metals Cr, Fe and Co too low in energy beside many of their compounds, so one that has been made can seem unstable, most of all where that element is among its competing phases.", "r²SCAN can give a metal moments that are too large, or that the real one lacks, and can choose the wrong order."], "caution": "The crystal's structure or ground state is in some doubt; see the notes after the results.", "structure": {"cell": {"a": 8.642, "c": 3.103}, "sites": [["Hf", "4g", 0.1765, 0.6765, 0], ["Fe", "2c", 0, 0.5, 0.5], ["Fe", "8j", 0.0675, 0.2222, 0.5], ["Al", "2a", 0, 0, 0], ["B", "4g", 0.38, 0.88, 0]], "relaxed_in": "r²SCAN", "starting_structure": "a calculated one from the Alexandria database"}, "ground_state": {"method": "r²SCAN", "program": "dft", "energy_above_hull_meV_per_atom": 164, "magnetic_order": "ferromagnetic", "kind_of_order_is_decided_in_this_method": false}, "notes_on_the_results": {"notes": ["The anisotropy is not settled, since the spins' response to spin–orbit coupling comes out unstable. An unstable response may be the method's fault, or the calculated collinear order may be no minimum.", "The remaining notes are on the crystal's structure and ground state.", "The search of magnetic orders also led to another form, with space group P4/mbm and 11.69 Å³ per atom, which is 4 meV per atom lower.", "The magnetic order is undecided, since the lowest states are too close to rank with confidence."]}, "run_times": {"this_calculation": ["r²SCAN single point with force-theorem magnetic anisotropy, stopped by an error, 3 runs (20 atoms, 162 k-points, spin-polarised): 93 s to 5.5 min each on 16 vCPUs (Intel Xeon), summing to 8.9 min."]}}